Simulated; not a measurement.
{"formula": "YSiO2N", "space_group": "C2/c", "property": "point defect", "of": {"defect": "O on N's site", "site": ["N", "8f", 0.0966, 0.3355, 0.123]}, "method": {"name": "r²SCAN supercell at one k-point, searched from several starting structures in PBEsol, relaxed in VASP, given its energies by single points in our DFT code, corrected for its size, and set against HSE06's band edges", "program": "VASP 6.6.1 for the supercells' structures, with our DFT code for their energies, our DFT code for the band edges and the permittivity, and pydefect 0.10.1 for the correction", "known_error": "This sort of defect wasn't checked systematically, but donors' levels deeper than 0.1 eV were 0.4 eV from measured ones on average, and anion vacancies' 0.6 eV; formation energies were 0.5 eV off for Schottky and Frenkel pairs, nearly all in halides, and a like calculation of neutral oxygen vacancies was 0.8 eV off. All those tests but the oxygen vacancies' had VASP's energies for the supercells, and not our DFT code's. The cells weren't relaxed again in our DFT code, which would usually change the energies only slightly."}, "notes": ["The remaining notes are on the crystal's structure and ground state.", "The gap in r²SCAN is typically 20 to 30% too narrow, by our tests."], "caution": "Some of these results are doubtful; see the notes after them.", "structure": {"cell": {"a": 7.03, "b": 12.197, "c": 18.19, "beta": 90.86}, "sites": [["Y", "4a", 0, 0, 0], ["Y", "4e", 0, 0.0084, 0.25], ["Y", "4e", 0, 0.3186, 0.25], ["Y", "4e", 0, 0.6551, 0.25], ["Y", "8f", 0.0196, 0.3344, 0.5006], ["Si", "8f", 0.0798, 0.1722, 0.6288], ["Si", "8f", 0.205, 0.2106, 0.1211], ["Si", "8f", 0.2161, 0.4562, 0.125], ["O", "8f", 0.1383, 0.1535, 0.1982], ["O", "8f", 0.1435, 0.1555, 0.042], ["O", "8f", 0.1641, 0.4841, 0.7028], ["O", "8f", 0.1663, 0.483, 0.5465], ["O", "8f", 0.1942, 0.1769, 0.708], ["O", "8f", 0.1966, 0.175, 0.5516], ["N", "8f", 0.0421, 0.0524, 0.8732], ["N", "8f", 0.0538, 0.2888, 0.8746], ["N", "8f", 0.0966, 0.3355, 0.123]], "relaxed_in": "r²SCAN", "starting_structure": "a measured one from the Crystallography Open Database"}, "values": {"host_band_gap_eV": 5.77, "stable_charges": [1, -1], "transition_levels": [{"charges": "+1/-1", "above_valence_band_eV": 4.63, "below_conduction_band_eV": 1.14}], "formation_energy_with_fermi_level_at_valence_band_top_eV": {"+1": -3.15, "-1": 6.11}, "formation_energy_with_fermi_level_in_mid_gap_eV": -0.26, "growth_for_these_energies": {"favours_the_defect": "most", "chemical_potentials_from_elements_at_0_K_eV": {"O": -4.94, "N": -2.25}, "in_equilibrium_with": ["elemental Si", "solid Si₃N₄ from the Materials Project", "solid Y₂SiO₅ from the Materials Project"]}, "opposite_growth": {"chemical_potentials_from_elements_at_0_K_eV": {"O": -4.14, "N": -1.03}, "in_equilibrium_with": ["N₂ gas at 1000 K and 1 bar", "solid Si₃N₄ from the Materials Project", "solid Y₂O₃ from the Materials Project"], "adds_to_formation_energy_eV": 0.42}}, "ground_state": {"method": "r²SCAN", "program": "our DFT code", "energy_above_hull_meV_per_atom": 0, "magnetic_order": "none"}, "notes_on_the_results": {"notes": ["By its imaginary polar vibration the perfect crystal would distort at 0 K, and these numbers are for the undistorted form.", "Charges from +1 to −1 were calculated, in a supercell of 180 atoms whose images lie 12.2 Å apart. There, at one mean-value k-point, away from Γ, VASP relaxed 14 defect structures with PBEsol, and then, with r²SCAN, the best at each charge that the defect held. A relaxation stops, often at its first step in the second functional, once it is predicted to gain under 4 meV more in the first or 8 meV in the second, and that gain is counted. One that runs out of steps may have up to 50 meV left. The size correction (after Kumagai and Oba) uses a static permittivity taken as 11 to 32 by axis. In our DFT code's perturbation theory with r²SCAN a polar vibration is imaginary, at 31i cm⁻¹, so the crystal has no static permittivity of its own, and that vibration is taken as real and very soft. Of three sites it is on the one that is lowest at a charge of +1, by 0.04 and 0.07 eV in PBEsol. Its other charges were started only there, and on another site its levels may differ.", "Aligned by the mean electrostatic potential, HSE06's valence-band top lies 0.67 eV below r²SCAN's, and its conduction-band bottom 0.31 eV above r²SCAN's, whose gap is 4.80 eV with the supercell's settings. Unless it is said below, a deep level stays put while those edges move, so its depth changes by that edge's shift.", "The formation energies and levels are from single points in our DFT code with r²SCAN, at the same k-point, on the structures that VASP relaxed: the perfect cell's and the defect's at charges of +1, 0 and −1, and also as the trapped electron distorts it. The elements' energies are our DFT code's too, as the chemical potentials are. The structures, the spins and the orbitals that decide which states count are VASP's. So are r²SCAN's own gap and band edges above.", "The level (+1/−1) takes more than one electron at once (negative U), and there the charge 0 lies 0.69 eV higher with its electron self-trapped (and its self-interaction taken out).", "At a charge of +1, it has 2 Si at 1.69 Å and 2 Y at 2.43 to 2.61 Å, where N had 2 Si at 1.70 Å and 2 Y at 2.38 to 2.43 Å. At a charge of −1, it has 1 Si at 1.63 Å and 2 Y at 2.29 to 2.33 Å, where N had 2 Si at 1.70 Å and 2 Y at 2.38 to 2.43 Å (of which 1 Si is now 3.23 Å away), and lies 0.5 Å off the site, and one Si atom has moved 1.1 Å away from the defect's site.", "These further numbers aren't settled. The distortion that traps the electron costs 1.19 eV, so that its light would peak at 4.13 eV.", "With the Fermi level at the valence-band top, the formation energy is 2.17 eV at a charge of 0. By these runs that charge is never stable.", "N₂ and O₂ are taken as no richer than at 1000 K and 1 bar, and all else is at 0 K. With the Fermi level less than 3.15 eV above the valence-band top its energy is below zero, so it would form until it had pushed the Fermi level back.", "Only the nearest neighbours are listed, so longer bonds may be left out. HSE06 often makes so wide a gap too narrow, by a few tenths of an eV or, in the widest, by over 2 eV, so levels may lie further from one edge or both than is given, and one just inside the true gap may be missed. The edges' error also passes into the formation energies of charged states, and of those with a shallow or localised carrier."]}, "run_times": {"this_property": ["Our DFT code, r²SCAN single point (60 atoms, 12 k-points): 6 s on 16 vCPUs (AMD EPYC).", "Our DFT code, HSE06 single point with band energies (60 atoms, 9 k-points, bands at 4 k-points): 9.0 min on 16 vCPUs (AMD EPYC).", "Our DFT code, r²SCAN single point with band energies (60 atoms, 30 k-points, bands at 4 k-points): 13 s on 16 vCPUs (AMD EPYC).", "Our DFT code, r²SCAN DFPT Γ-point phonons, permittivity and Born charges with their ground state (60 atoms, 12 k-points, further k-points of its own for the field's response): 3.6 min on 16 vCPUs (AMD EPYC).", "pydefect, finite-size charge corrections, 20 runs: 2 to 10 s each on 4 vCPUs, summing to 72 s.", "Our DFT code, r²SCAN single point, 5 runs (180 atoms, 1 k-point): from 82 s (charged cell) to 3.1 min (spin-polarised) on 4 vCPUs (Intel Xeon), summing to 12 min.", "Our DFT code, r²SCAN single point with band energies (60 atoms, 30 k-points, bands at 13 k-points): 66 s on 4 vCPUs (Intel Xeon).", "Its runs, timed or not, include those on the perfect crystal, and any on an element, but not those behind its hull of competing phases."]}}